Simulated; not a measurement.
{"formula": "Ti6Zn7", "space_group": "R-3m", "property": "altermagnetism and spin splitting", "method": {"name": "r²SCAN", "program": "dft", "known_error": "Its classing of a given order agreed with a second analysis for all 137 antiferromagnets in our tests, so it is as sure as the calculated order and structure."}, "notes": ["These values belong to the calculated collinear order, which may well not be the real one, and another order would have others.", "The remaining notes are on the crystal's structure and ground state.", "r²SCAN can give a metal moments that are too large, or that the real one lacks, and can choose the wrong order."], "caution": "The crystal's structure or ground state is in some doubt; see the notes after the results.", "values": {"is_altermagnet": false, "largest_spin_moment_within_a_sphere_μB": 1.11}, "structure": {"cell": {"a": 4.999, "c": 27.272}, "sites": [["Ti", "6c", 0, 0, 0.1662], ["Ti", "6c", 0, 0, 0.3508], ["Ti", "6c", 0, 0, 0.4552], ["Zn", "3a", 0, 0, 0], ["Zn", "18h", 0.1647, 0.8353, 0.7428]], "relaxed_in": "r²SCAN", "starting_structure": "a calculated one from the Open Quantum Materials Database"}, "ground_state": {"method": "r²SCAN", "program": "dft", "energy_above_hull_meV_per_atom": 17, "magnetic_order": "antiferromagnetic", "kind_of_order_is_decided_in_this_method": false}, "notes_on_the_results": {"notes": ["In the calculated order, spins are parallel out to 7.69 Å, and opposed in all of the Ti2–Ti2 pairs at 8.14 Å and in none at 8.66 Å. That leaves out the Ti atoms with smaller moments. An element's sites are numbered as they come in the structure. The real crystal's pattern can be another.", "It isn't an altermagnet, since a translation takes one spin's atoms to the other's, which makes the two spins' bands the same at every k-point. None of the orders that were searched is one.", "The remaining notes are on the crystal's structure and ground state.", "The magnetic order is undecided, since the lowest states are too close to rank with confidence."]}}